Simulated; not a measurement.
{"property": "migration barrier, by several methods", "host": "BAs", "host_structure": "zinc-blende", "defect": "interstitial Ni", "charge": 0, "unpaired_electrons": 0, "definition": "The highest point of the lowest path that was found on which the guest can travel without end in at least one direction, counted from the defect's lowest form (a form is a relaxed local minimum), at a fixed charge and spin. As for diffusion in equilibrium, the path needn't pass through that form, though a guest that starts there has to get out of it first. The guest may take a host atom's site while that atom stays beside it (within 3.3 Å for the lowest form, unless the path has a lower one, and about 4.7 Å on the way, or 0.3 Å more in the larger cell). It leaves out the energy to form the defect, and any trapping at others. That path is r²SCAN's, for travel in all three dimensions. A rough first look in r²SCAN tried the charges +2, +1 and 0. This one was taken as the lowest of those over part of the gap. It needn't be the stable one at a given Fermi level.", "in_every_method": "The structures are r²SCAN's, in fixed supercells on the host's r²SCAN lattice, and the other methods' values are at those. A method shares the doubts of those that it builds on. There is no zero-point, thermal or spin–orbit term, and the two functionals have no added dispersion term. The values are for supercells with no spin polarisation, and a state with opposite moments on two parts of the defect can be lower.", "check_against_measurements": "Only the two functionals were set against measurements of anything like this defect. The search can miss a lower form or path, which no later method would mend, and a measured barrier can include trapping or be along a harder direction.", "methods": [{"method": "r²SCAN", "program": "dft", "how": "Plane-wave PAW DFT, on the host's r²SCAN lattice, with the supercell fixed and all atoms free. Forms were relaxed from many starts and joined by climbing-image elastic bands, in r²SCAN at 420 eV, in 64 sites with 2×2×2 k-points. The search then went on from its low forms and hops in 216 sites with one mean-value k-point. In all it took 36 relaxations and 9 bands in r²SCAN. r²SCAN's barrier is from single points on the deciding structures, at 520 eV with 2×2×2 k-points. Those runs were made earlier, and aren't among the times below.", "known_error": "It missed 10 loosely measured barriers of interstitials, most in nitrides, by 0.43 eV on average (at worst 1.15 too low).", "barrier_eV": 1.08}, {"method": "HSE06", "program": "dft", "how": "r²SCAN's value, plus the change from r²SCAN to HSE06 in self-consistent single points, in 64 sites at 520 eV with 2×2×2 k-points.", "known_error": "With its own structures it did about as well as r²SCAN on those.", "barrier_eV": 1.09}, {"method": "RPA+ on r²SCAN's orbitals", "program": "dft", "how": "r²SCAN's value, plus the change from r²SCAN to exact exchange with random-phase correlation and a local short-range correction, evaluated once on r²SCAN's orbitals. That is for the whole cell of 64 sites at 500 eV, without the cores' correlation, at the one k-point (½, ½, 0).", "known_error": "It wasn't checked on this sort of defect, and was no nearer than r²SCAN to other guests' measured barriers. Another k-point moved its change by up to 0.24 eV in a test with a small gap, and by 0.03 or less in four others.", "barrier_eV": 1.05, "each_run_with_its_scf": ["12.2 minutes on 32 vCPUs, with 18 GiB", "12.8 minutes on 32 vCPUs, with 18 GiB"]}, {"method": "RPA+ on HSE06's orbitals", "program": "dft", "how": "HSE06's value, plus the change from HSE06 to exact exchange with random-phase correlation and a local short-range correction, evaluated once on HSE06's orbitals. That is for the whole cell of 64 sites at 500 eV, without the cores' correlation, at the one k-point (½, ½, 0).", "known_error": "It wasn't checked on this sort of defect, and was no nearer than r²SCAN to other guests' measured barriers. Other k-points moved its change by up to 0.05 eV in five hops in Si and Ge.", "barrier_eV": 1.05, "each_run_with_its_scf": ["15.9 minutes on 32 vCPUs, with 22 GiB", "15.8 minutes on 32 vCPUs, with 22 GiB"]}, {"method": "CCSD(T) embedded in RPA+", "program": "dft", "how": "The value in RPA+ on HSE06's orbitals, plus the change when coupled cluster with singles, doubles and perturbative triples replaces it for 90 electrons on and around 1 Ni, 6 B and 4 As, in the same cell and at the same k-point. It keeps about 8 to 11 virtual natural orbitals for each occupied one, with an MP2 correction for more. The rest of the crystal stays in RPA+.", "known_error": "It wasn't checked on this sort of defect, and was no nearer than r²SCAN to other guests' measured barriers. A larger region or more virtual orbitals moved it by up to 0.03 eV in five simple closed-shell hops.", "doubts": ["Some of these results are doubtful; see the notes after them."], "barrier_eV": 0.79, "each_run_with_its_scf_and_rpa": ["91.6 minutes on 60 vCPUs, with 58 GiB", "83.2 minutes on 60 vCPUs, with 58 GiB"], "notes_on_the_results": {"doubts": ["The region's orbitals weren't clearly set apart from the rest in both structures, so the two regions may not be alike.", "It changes RPA+ by unusually much, and no larger region or basis confirmed that."]}}], "warnings_in_those_runs": {"correlation_precision": "With these settings, the correlated method runs partly below double precision."}, "structures": {"about": "r²SCAN's places in the smaller cell, in Å, of the atoms near the change, at the minimum and then at the saddle, where like atoms are paired by nearness. The saddle needn't lie beside the minimum, so the arrows needn't show a single hop, and an atom's periodic image may be nearer to the guest than the place that is shown. A star marks CCSD(T)'s region.", "unit_cell_ang": [[4.784, 0.0, 0.0], [0.0, 4.784, 0.0], [0.0, 0.0, 4.784]], "supercell_ang": [[0.0, 0.0, 9.568], [9.568, 0.0, 0.0], [0.0, 9.568, 0.0]], "atoms": ["Ni* 0.00 0.00 0.00 → -1.18 1.18 1.10", "B* -1.20 1.21 -1.24 → -1.18 1.18 -1.21", "B* -1.20 -1.24 1.21 → -1.19 -1.22 1.18", "B* 1.24 1.21 1.21 → 1.23 1.19 1.18", "B* 1.24 -1.23 -1.23 → 1.21 -1.21 -1.20", "As* -2.44 -0.01 -0.01 → -2.47 -0.12 -0.09", "As* 0.02 2.44 -0.01 → 0.12 2.48 -0.09", "As* 0.02 -0.02 2.45 → 0.08 -0.07 2.46", "As* -2.37 2.38 2.38 → -2.43 2.44 2.46", "B* -3.58 1.19 1.20 → -3.58 1.17 1.18", "B* -1.19 3.59 1.20 → -1.17 3.59 1.18", "As 0.02 -0.01 -2.46 → 0.02 -0.01 -2.39", "As 0.02 -2.47 -0.01 → 0.02 -2.40 -0.01", "As 2.47 -0.01 -0.01 → 2.41 -0.01 -0.01", "B -1.19 1.19 3.59 → -1.18 1.18 3.61"]}, "run_times": ["r²SCAN single point, in the DFT code, 2 runs (65 atoms): 17 to 19 s each on 16 vCPUs (AMD EPYC).", "HSE06 single point, in the DFT code, 2 runs (65 atoms): 86 to 88 s each on 16 vCPUs (AMD EPYC).", "RPA+ single point on r²SCAN's orbitals, in the DFT code, 2 runs (65 atoms): 731 to 769 s each on 32 vCPUs (AMD EPYC).", "RPA+ single point on HSE06's orbitals, in the DFT code, 2 runs (65 atoms): 953 to 957 s each on 32 vCPUs (AMD EPYC).", "CCSD(T) within RPA+ single point on HSE06's orbitals, in the DFT code, 2 runs (65 atoms): 4,996 to 5,497 s each on 60 vCPUs (Intel Xeon)."]}